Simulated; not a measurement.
{"title": "Next cycle's ligand exchange, on α-cristobalite SiO₂(101) with 4.9 single silanols per nm²: first MgCp₂ binds at O–H and loses Cp as CpH; then H₂O replaces the grafted group's Cp with OH, releasing CpH; and in this step HfCl₄ binds at the grafted group's O–H and loses Cl as HCl", "sort": "next cycle's ligand exchange", "process": "Steps of this sort occur in a precursor's half-cycle of atomic layer deposition. These molecules and this surface are one of many combinations that were calculated for comparison, and need not be a working process.", "equation": "Mg–O–H* + HfCl₄ → Mg–O–HfCl₃* + HCl", "notation": "A star marks what is bound to the surface. The atoms before a grafted atom count the surface's hydrogens that its ligands have taken, and it may be bonded to more. Cp is cyclopentadienyl.", "surface": "α-cristobalite SiO₂(101) with 4.9 single silanols per nm², carrying the product of O–H* + MgCp₂ → O–Mg(C₅H₅)* + CpH, and then of O–Mg(C₅H₅)* + H₂O → O–Mg(OH)* + CpH. As first prepared, its Mg atom was bonded to two O and one OH of the face's own", "molecules": ["MgCp₂, bis(cyclopentadienyl)magnesium", "H₂O, water", "HfCl₄, hafnium tetrachloride", "HCl, hydrogen chloride"], "series": [{"series": "on α-cristobalite SiO₂(101) with 4.9 single silanols per nm²: first MgCp₂ binds at O–H and loses Cp as CpH; then H₂O replaces the grafted group's Cp with OH, releasing CpH; and in this step MCl₄ binds at the grafted group's O–H and loses Cl as HCl", "what_changes": "the central atom M", "here": "Hf"}, {"series": "on α-cristobalite SiO₂(101) with 4.9 single silanols per nm²: first MgCp₂ binds at O–H and loses Cp as CpH; then H₂O replaces the grafted group's Cp with OH, releasing CpH; and in this step HfL₄ binds at the grafted group's O–H and loses L as HL", "what_changes": "the ligand L", "here": "Cl"}, {"series": "on α-cristobalite SiO₂(101) with 4.9 single silanols per nm², at a grafted M–OH: HfCl₄ binds at O–H and loses Cl as HCl", "what_changes": "the hydroxide or amide that is grafted beneath", "here": "Mg(OH)"}], "method": {"slab": "The slab was cut from the bulk crystal, with two sheets of tetrahedra. Its lowest layers are held at the bulk's places, and their cut bonds are capped with H. Its top was annealed with the learned potential PET-MAD-S 1.6, and r²SCAN+rVV10 then chose among several forms. The cell has r²SCAN+rVV10's own lattice constants. For this record DFT relaxed all but the 40 held atoms of the slab's 114 (MgSi₃₂H₁₆O₆₅), in a periodic cell of 12.86 by 12.86 Å at 99° (1.63 nm²) that is 27.5 Å high.", "dft": "Plane-wave PAW DFT in our DFT code, with a cutoff of 540 eV (around which the plane waves fade out), the Γ point alone, Gaussian smearing of 0.01 eV and a dipole correction. Each gas is one molecule in a box, at the same cutoff. Structures were converged on r²SCAN+rVV10's own forces, to 0.03 eV/Å unless a doubt says otherwise, by our optimiser, in which a learned potential only chooses the next point. Each energy is then a single point with a search for lower electronic states, magnetic ones included. The values in HSE06-D3(BJ), rev-vdW-DF2, RPBE and ωB97M-V are such single points on r²SCAN+rVV10's structures, and not those methods' own minima or saddles. RPBE has no dispersion term, so can put a state that dispersion binds, as it does a large adsorbed molecule, far too high.", "search": "Paths were searched with the potential PET-MAD (PET-MAD-S 1.6, learned from r²SCAN without spin), with D3(BJ) added. From 2 choices of reacting atoms it relaxed 224 poses with the bonds half made, tried to climb from 40 of them to saddles, and drove the bonds from 20 other starts, and found 40 paths, repeats included. A second learned potential made 159 further searches for saddles and relaxed 200 poses of the adsorbed gas. 4 of the lowest paths were then tried in DFT. The record gives one that runs downhill from the gas if there is one, and otherwise the lowest, preferring those without side reactions. Each saddle has a negative curvature in DFT, and was followed down on both sides. A lower path, or another reaction altogether, may exist. Any barrier between the gas and the path's start wasn't searched for in DFT.", "zero_point_terms": "They are harmonic, from the vibrations of 10 atoms at and around the reacting bonds, with all the others held. Each is for r²SCAN+rVV10's own states, and needn't suit a method whose value is between others.", "warnings": "The optimiser's points go through the program's interface for dynamics, which can warn of a trajectory's energy whenever the search jumps to an unrelated structure. A real change of electronic state at a given structure shows against its single point, and is then listed as a doubt."}, "known_errors": ["This sort of step missed our check against measurements. Against 4 measured apparent activation energies, of silanes with silica's OH and of water with Al–CH₃, with zero-point terms added, r²SCAN+rVV10 was off by 0.27 eV on average (31% of their mean size), and too low in 2. On the same structures the error was 0.26 eV (30%) in HSE06-D3(BJ), 0.28 eV (33%) in rev-vdW-DF2, 0.48 eV (56%) in RPBE. Of 5 differences over 0.3 eV between those cases, r²SCAN+rVV10 had the right sign in 3, and was off by 0.45 eV (55%) on average. One reference was measured in supercritical CO₂, and one is our slope through two measured rates. No barrier of a metal precursor, or on a nitride, was checked. As a rough test of energies, one molecule's ligand exchanges in r²SCAN+rVV10 released this share of a whole cycle's measured heat, which includes the film's condensation: 72% for Al₂O₃.", "In 97 random steps of this kind, searched with one potential, a second search with twice the tries found a path more than 0.1 eV lower, or one with no barrier, in 16, where barriers averaged 0.9 eV. Three slower ones hadn't ended, and neither search can find a mechanism that wasn't among its routes.", "On our structures, mostly of non-metals, VASP's single points repeated 133 of r²SCAN+rVV10's barriers to 0.008 eV on average (1% of their mean size), and 159 reaction energies to 0.012 eV (1%). A finer k-mesh moved such values by under 0.01 eV on average (under 1%), and by 0.17 eV at most.", "Energies are electronic ones, extrapolated to no smearing, with no zero-point, thermal or entropy terms and no spin–orbit coupling. They hold for this slab and coverage, and the slab's size wasn't varied for this case."], "doubts": ["Some of these results are doubtful; see the notes after them."], "reacting_bonds": {"site_and_mechanism": "at an OH bonded to one Mg, with that group's own hydrogen", "bonds_to_form": ["H114–Cl117", "Hf115–O112"], "bonds_to_break": ["O112–H114"], "bonds_free_to_break_or_stay": ["Hf115–Cl117"]}, "outcome": "One saddle was found on the path. The path's largest rise is from the path's start to the products apart.", "values": [{"quantity": "barrier", "definition": "The energy of the saddle less that of the path's start.", "eV": {"r²SCAN+rVV10": 1.91, "HSE06-D3(BJ)": 1.9, "rev-vdW-DF2": 1.6, "RPBE": 0.78, "ωB97M-V": 2.04}, "agreement": "The slab's 4 methods with dispersion span 0.44 eV, or 23% of r²SCAN+rVV10's value.", "zero_point_term_to_add_eV": {"r²SCAN+rVV10": -0.09}}, {"quantity": "saddle's energy from the gas"}, {"quantity": "reverse barrier", "definition": "The energy of the saddle less that of the path's end.", "eV": {"r²SCAN+rVV10": 0.27, "HSE06-D3(BJ)": 0.28, "rev-vdW-DF2": 0.28, "RPBE": 0.3, "ωB97M-V": 0.21}, "agreement": "The slab's 4 methods with dispersion span 0.07 eV, or 26% of r²SCAN+rVV10's value.", "zero_point_term_to_add_eV": {"r²SCAN+rVV10": -0.01}}, {"quantity": "largest rise", "definition": "Each method's own largest rise from one state to a later one, between the reactants and the products, among the states that it calculated. In r²SCAN+rVV10 it's from the path's start to the products apart.", "eV": {"r²SCAN+rVV10": 2.15, "HSE06-D3(BJ)": 2.13, "rev-vdW-DF2": 1.78, "RPBE": 0.78, "ωB97M-V": 2.22}, "agreement": "The slab's 4 methods with dispersion span 0.44 eV, or 20% of r²SCAN+rVV10's value.", "zero_point_term_to_add_eV": {"r²SCAN+rVV10": -0.13}}, {"quantity": "adsorption energy"}, {"quantity": "reaction energy"}, {"quantity": "reaction energy to the lowest product found"}, {"quantity": "reaction energy before anything leaves"}, {"quantity": "desorption energy of what leaves", "definition": "The energy of the products apart less that of the path's end. It includes the surface's relaxation afterwards, and no barrier to it was searched for.", "eV": {"r²SCAN+rVV10": 0.5, "HSE06-D3(BJ)": 0.5, "rev-vdW-DF2": 0.46, "RPBE": 0.21, "ωB97M-V": 0.39}, "agreement": "The slab's 4 methods with dispersion agree on the sign, and span 0.11 eV, or 22% of r²SCAN+rVV10's value. RPBE, without dispersion, has the same sign as r²SCAN+rVV10.", "zero_point_term_to_add_eV": {"r²SCAN+rVV10": -0.05}}], "rate_constants": {"about": "log₁₀ of rates in s⁻¹ over one saddle at one site, by harmonic transition-state theory. Each takes its method's energies, and r²SCAN+rVV10's quantum vibrations of the atoms that the zero-point terms cover, with those under 50 cm⁻¹ raised to that. The spread is that of the methods with dispersion. It isn't the whole error, since tunnelling, other paths, anharmonic motion and the other atoms' entropy are left out. None is given where a barrier is too low for the theory, or from a molecule that the method binds by under 3kT. They haven't been checked against measurements, and aren't rates of growth or etching.", "tables": [{"of": "From the path's start over the saddle. The molecule can desorb instead, so this doesn't rank gases by how readily they react. The products lie above this saddle, so the whole step can be far slower.", "rates": [{"celsius": 100, "log10_per_second": {"r²SCAN+rVV10": -11.3, "HSE06-D3(BJ)": -11.1, "rev-vdW-DF2": -7.0, "RPBE": 4.1, "ωB97M-V": -13.0}, "spread_in_decades": 6.0}, {"celsius": 200, "log10_per_second": {"r²SCAN+rVV10": -6.0, "HSE06-D3(BJ)": -5.9, "rev-vdW-DF2": -2.6, "RPBE": 6.1, "ωB97M-V": -7.3}, "spread_in_decades": 4.7}, {"celsius": 300, "log10_per_second": {"r²SCAN+rVV10": -2.5, "HSE06-D3(BJ)": -2.5, "rev-vdW-DF2": 0.2, "RPBE": 7.5, "ωB97M-V": -3.7}, "spread_in_decades": 3.9}, {"celsius": 400, "log10_per_second": {"r²SCAN+rVV10": -0.1, "HSE06-D3(BJ)": -0.1, "rev-vdW-DF2": 2.2, "RPBE": 8.4, "ωB97M-V": -1.1}, "spread_in_decades": 3.3}]}, {"of": "Backwards from the path's end over the saddle. The molecule can desorb instead, so this doesn't rank gases by how readily they react.", "rates": [{"celsius": 100, "log10_per_second": {"r²SCAN+rVV10": 9.0, "HSE06-D3(BJ)": 8.8, "rev-vdW-DF2": 8.8, "RPBE": 8.6, "ωB97M-V": 9.8}, "spread_in_decades": 1.0}, {"celsius": 200, "log10_per_second": {"r²SCAN+rVV10": 9.8, "HSE06-D3(BJ)": 9.7, "rev-vdW-DF2": 9.6, "RPBE": 9.5, "ωB97M-V": 10.4}, "spread_in_decades": 0.8}, {"celsius": 300, "log10_per_second": {"r²SCAN+rVV10": 10.3, "HSE06-D3(BJ)": 10.2, "rev-vdW-DF2": 10.2, "RPBE": 10.0, "ωB97M-V": 10.8}, "spread_in_decades": 0.6}, {"celsius": 400, "log10_per_second": {"r²SCAN+rVV10": 10.7, "HSE06-D3(BJ)": 10.6, "rev-vdW-DF2": 10.6, "RPBE": null, "ωB97M-V": 11.1}, "spread_in_decades": 0.5}]}]}, "notes": ["In the search for the lowest product the protons around the graft could move. So its bridging O usually keeps an H, with a neighbouring group having lost one instead, and the graft can gain a further bond to the surface. The equation shows neither."], "states": {"about": "All of these are r²SCAN+rVV10's, unless a key names another method. An atom's number is its place in the cell, and a bonded neighbour is any atom within about 1.3 times the sum of the covalent radii, which at a saddle can be a mere contact. Energies count from the surface before the step, with any arriving gas far away. An imaginary wavenumber is from DFT's curvature along a direction that the optimiser's model gave, so its size is a lower limit. Stiff vibrations are the harmonic ones above 1300 cm⁻¹, of the atoms around the reacting bonds alone. A slab's gap and edges are those of the whole thin slab at its k-points, surface states and underside included, so they aren't the material's own. Where a molecule has no bound empty level, its LUMO is a state of its box. The dipole is the whole cell's, and is positive where its positive end is on top.", "in_order": [{"state": "the surface before the step", "is": "a minimum", "lengths_Å": {"O112–H114": 0.99}, "stiff_vibrations_per_cm": [1632, 3282, 3872], "bonded_neighbours_Å": {"O112": "H108 0.96, H114 0.99, Mg111 2.00", "H114": "O112 0.99"}, "bader_charges_e": {"O112": -1.28, "H114": 0.66}, "gap_eV": {"r²SCAN+rVV10": 5.75, "HSE06-D3(BJ)": 6.66}, "band_edges_from_the_vacuum_eV": {"r²SCAN+rVV10": {"highest_filled": -7.03, "lowest_empty": -1.28}, "HSE06-D3(BJ)": {"highest_filled": -7.89, "lowest_empty": -1.23}}, "dipole_e_Å": 0.36}, {"state": "the arriving gas", "is": "a molecule of HfCl₄", "lengths_Å": {"Hf115–Cl117": 2.3}, "bonded_neighbours_Å": {"Hf115": "Cl117 2.30, Cl116 2.30, Cl118 2.30, Cl119 2.30", "Cl117": "Hf115 2.30"}, "bader_charges_e": {"Hf115": 2.39, "Cl117": -0.6}, "homo_lumo_gap_eV": {"r²SCAN+rVV10": 5.88, "HSE06-D3(BJ)": 6.82}}, {"state": "the path's start", "is": "a minimum", "energy_eV": -2.26, "lengths_Å": {"H114–Cl117": 3.75, "Hf115–O112": 2.12, "O112–H114": 0.96, "Hf115–Cl117": 2.39}, "stiff_vibrations_per_cm": [3175, 3892], "bonded_neighbours_Å": {"O112": "H114 0.96, Mg111 1.89, Hf115 2.12", "H114": "O112 0.96", "Hf115": "O112 2.12, O98 2.22, Cl119 2.35, Cl117 2.39, Cl116 2.40, Cl118 2.59", "Cl117": "Hf115 2.39"}, "bader_charges_e": {"O112": -1.37, "H114": 0.62, "Hf115": 2.57, "Cl117": -0.66, "sum over the atoms from the gas": -0.14}, "gap_eV": {"r²SCAN+rVV10": 5.23, "HSE06-D3(BJ)": 6.05}, "dipole_e_Å": -0.8, "other_bonds_since_the_reactants": "O98–Hf115, O104–Mg111 and O105–H108 formed, and H108–O112 parted"}, {"state": "the saddle", "is": "a saddle", "energy_eV": -0.34, "lengths_Å": {"H114–Cl117": 1.31, "Hf115–O112": 1.85, "O112–H114": 1.81, "Hf115–Cl117": 3.49}, "angles_deg": {"O112–H114–Cl117": 158, "Hf115–Cl117–H114": 45, "H114–O112–Hf115": 96, "Cl117–Hf115–O112": 61}, "imaginary_wavenumber_per_cm": 28, "stiff_vibrations_per_cm": [2518, 3469], "bonded_neighbours_Å": {"O112": "Hf115 1.85, Mg111 1.92", "H114": "Cl117 1.31", "Hf115": "O112 1.85, Cl119 2.33, Cl116 2.36, Cl118 2.38", "Cl117": "H114 1.31"}, "bader_charges_e": {"O112": -1.31, "H114": 0.36, "Hf115": 2.44, "Cl117": -0.4}, "gap_eV": {"r²SCAN+rVV10": 5.24, "HSE06-D3(BJ)": 6.4}, "dipole_e_Å": -0.52, "other_bonds_since_the_reactants": "O104–Mg111 and O105–H108 formed, and H108–O112 parted"}, {"state": "the path's end", "is": "a minimum", "energy_eV": -0.61, "lengths_Å": {"H114–Cl117": 1.36, "Hf115–O112": 1.85, "O112–H114": 1.58, "Hf115–Cl117": 4.35}, "stiff_vibrations_per_cm": [1968, 3537], "bonded_neighbours_Å": {"O112": "Hf115 1.85, Mg111 1.94", "H114": "Cl117 1.36", "Hf115": "O112 1.85, Cl119 2.32, Cl116 2.35, Cl118 2.36", "Cl117": "H114 1.36"}, "bader_charges_e": {"O112": -1.3, "H114": 0.43, "Hf115": 2.44, "Cl117": -0.47}, "gap_eV": {"r²SCAN+rVV10": 5.1, "HSE06-D3(BJ)": 6.28}, "dipole_e_Å": -0.38, "other_bonds_since_the_reactants": "O104–Mg111 and O105–H108 formed, and H108–O112 parted"}, {"state": "the surface after the step", "is": "a minimum", "lengths_Å": {"Hf115–O112": 1.82}, "stiff_vibrations_per_cm": [3503], "bonded_neighbours_Å": {"O112": "Hf115 1.82, Mg111 1.91", "Hf115": "O112 1.82, Cl119 2.33, Cl116 2.36, Cl118 2.38"}, "bader_charges_e": {"O112": -1.29, "Hf115": 2.43}, "gap_eV": {"r²SCAN+rVV10": 5.41, "HSE06-D3(BJ)": 6.55}, "band_edges_from_the_vacuum_eV": {"r²SCAN+rVV10": {"highest_filled": -7.69, "lowest_empty": -2.27}, "HSE06-D3(BJ)": {"highest_filled": -8.53, "lowest_empty": -1.99}}, "dipole_e_Å": -0.41, "other_bonds_since_the_reactants": "O104–Mg111 and O105–H108 formed, and H108–O112 parted"}, {"state": "the leaving gas", "is": "a molecule of HCl", "lengths_Å": {"H114–Cl117": 1.28}, "stiff_vibrations_per_cm": [2971], "bonded_neighbours_Å": {"H114": "Cl117 1.28", "Cl117": "H114 1.28"}, "bader_charges_e": {"H114": 0.29, "Cl117": -0.29}, "homo_lumo_gap_eV": {"r²SCAN+rVV10": 7.77, "HSE06-D3(BJ)": 8.29}}]}, "structures": {"about": "Positions in Å of the reacting groups and the atoms that hold them, with the vacuum along +z. The slab is periodic in its plane, so two bonded atoms may be printed a cell apart. The minima and saddles are r²SCAN+rVV10's.", "the path's start": "O98 1.44 11.35 13.84; Mg111 2.68 12.81 14.35; O112 2.29 12.34 16.15; H114 2.37 12.71 17.02; Hf115 0.88 10.78 15.90; Cl116 -0.85 9.28 15.18; Cl117 2.67 9.20 15.75; Cl118 -0.68 12.84 15.62; Cl119 0.55 10.73 18.23", "the saddle": "O98 1.42 11.40 13.68; Mg111 2.48 12.69 14.49; O112 2.08 12.78 16.36; H114 2.05 11.03 16.79; Hf115 0.57 13.25 17.32; Cl116 -1.35 12.32 16.31; Cl117 1.60 9.91 17.31; Cl118 0.36 15.57 16.83; Cl119 0.86 12.96 19.60", "the path's end": "O98 1.41 11.41 13.68; Mg111 2.53 12.66 14.46; O112 2.38 12.87 16.39; H114 3.75 12.35 16.96; Hf115 0.90 13.39 17.38; Cl116 -1.01 12.45 16.39; Cl117 4.98 11.89 17.29; Cl118 0.76 15.72 16.98; Cl119 1.23 12.83 19.60"}, "notes_on_the_results": {"doubts": ["The search met a form of the surface 0.41 eV below the one that it began from, and energies count from the lower. A state that doesn't share that form may be too high by about as much.", "By the path's start, H108–O112 parted too. The equation doesn't show that, and the energies include it.", "This path's product lies 1.0 eV above the lowest that was found in r²SCAN+rVV10, so the rise to it is this path's alone, and the step's may be far lower."]}, "run_times": ["search for the lowest product with the learned potential PET-MAD and D3(BJ), 3 runs (119 to 133 atoms): 821 to 1,090 s each on 16 vCPUs (AMD EPYC).", "first guesses at the step's saddles with the learned potential PET-MAD and D3(BJ), 3 runs (119 to 133 atoms): 315 to 627 s each on 16 vCPUs (AMD EPYC).", "relaxations with a learned potential, and not DFT, 4 runs (114 to 122 atoms): 42 to 95 s each on one shared H100.", "checks of the proposed structures with the learned potential PET-MAD and D3(BJ), 4 runs (119 to 133 atoms): 40 to 542 s each on 8 vCPUs (AMD EPYC, Intel Xeon).", "r²SCAN+rVV10 relaxation in our DFT code, with the learned potential PET-MAD choosing the steps, 21 runs (112 to 122 atoms): 32 to 207 s each on 16 vCPUs (AMD EPYC, Intel Xeon).", "r²SCAN+rVV10 single point in our DFT code, with a search for lower electronic states, 24 runs (112 to 122 atoms): 43 to 141 s each on 16 vCPUs (AMD EPYC, Intel Xeon).", "r²SCAN+rVV10 relaxation of a molecule in our DFT code, with the learned potential PET-MAD choosing the steps, 4 runs (2 to 21 atoms): 12 to 29 s each on 8 vCPUs (AMD EPYC, Intel Xeon).", "r²SCAN+rVV10 single point of a molecule in our DFT code, with a search for lower electronic states, 4 runs (2 to 21 atoms): 15 to 49 s each on 8 vCPUs (AMD EPYC).", "search for the step's paths with the learned potential PET-MAD and D3(BJ) (119 atoms): 5,540 s on 16 vCPUs (AMD EPYC).", "searches for saddles and their ends with a learned potential, and not DFT, 3 runs (119 atoms): 31 to 208 s each on one shared H100.", "turning groups about their bonds, with no energies: 3 s on 4 vCPUs (AMD EPYC).", "r²SCAN+rVV10 search for saddles and their ends in our DFT code, with the learned potential PET-MAD choosing the steps (119 atoms): 1,772 s on 16 vCPUs (AMD EPYC).", "relaxations with the learned potential PET-MAD and D3(BJ), 2 runs (117 atoms): 139 to 147 s each on 16 vCPUs (Intel Xeon).", "rev-vdW-DF2 single point in our DFT code, with a search for lower electronic states, 2 runs (114 to 117 atoms): 41 to 49 s each on 16 vCPUs (AMD EPYC).", "RPBE single point in our DFT code, with a search for lower electronic states, 2 runs (114 to 117 atoms): 31 to 45 s each on 16 vCPUs (AMD EPYC).", "HSE06-D3(BJ) single point in our DFT code, with a search for lower electronic states (117 atoms): 20 s on one H100.", "ωB97M-V single point in our DFT code, with a search for lower electronic states (117 atoms): 37 s on one H100.", "rev-vdW-DF2 single point of a molecule in our DFT code, with a search for lower electronic states, 2 runs (2 to 5 atoms): 22 s each on 8 vCPUs (AMD EPYC).", "RPBE single point of a molecule in our DFT code, with a search for lower electronic states, 2 runs (2 to 5 atoms): 8 to 10 s each on 8 vCPUs (AMD EPYC).", "HSE06-D3(BJ) single point of a molecule in our DFT code, with a search for lower electronic states, 2 runs (2 to 5 atoms): 17 to 24 s each on 8 vCPUs (AMD EPYC).", "ωB97M-V single point of a molecule in our DFT code, with a search for lower electronic states, 2 runs (2 to 5 atoms): 49 to 50 s each on 8 vCPUs (AMD EPYC).", "HSE06-D3(BJ) single point in our DFT code, with a search for lower electronic states (114 atoms): 16 s on one H200.", "ωB97M-V single point in our DFT code, with a search for lower electronic states (114 atoms): 33 s on one H200.", "rev-vdW-DF2 single points on 4 structures in our DFT code, with a search for lower electronic states (119 atoms): 224 s on 16 vCPUs (AMD EPYC).", "RPBE single points on 4 structures in our DFT code, with a search for lower electronic states (119 atoms): 146 s on 16 vCPUs (AMD EPYC).", "HSE06-D3(BJ) single points on 4 structures in our DFT code, with a search for lower electronic states (119 atoms): 61 s on one H200.", "ωB97M-V single points on 4 structures in our DFT code, with a search for lower electronic states (119 atoms): 131 s on one H200.", "r²SCAN+rVV10 force constants by finite differences in our DFT code, 5 runs (114 to 119 atoms): 488 to 1,009 s each on 16 vCPUs (Intel Xeon).", "r²SCAN+rVV10 force constants by finite differences in our DFT code, 2 runs (2 to 5 atoms): 39 to 82 s each on 8 vCPUs (AMD EPYC)."]}